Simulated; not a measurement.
{"formula": "SrNbAsO6", "space_group": "P312", "property": "spin–orbit splittings at the band edges", "method": {"name": "r²SCAN with spin–orbit coupling", "program": "dft", "known_error": "In our tests on 11 semiconductors with no atom heavier than tellurium, r²SCAN's split-off energies were typically 5% under the measured ones (in Carrier and Wei, arXiv:cond-mat/0403409), while its gaps are usually too narrow, and its spin splittings have had only one test against measurement (Sakano et al., arXiv:1205.3005)."}, "notes": ["The bands, and so the gap, were made self-consistent with spin–orbit coupling, with no atom moved.", "Coordinates of k are in the reciprocal axes of the conventional cell.", "The remaining notes are on the crystal's structure and ground state.", "The gap in r²SCAN is typically 20 to 30% too narrow, by our tests."], "structure": {"cell": {"a": 5.134, "c": 5.333}, "sites": [["Sr", "1a", 0, 0, 0], ["Nb", "1d", "1/3", "2/3", 0.5], ["As", "1f", "2/3", "1/3", 0.5], ["O", "6l", 0.3944, 0.0215, 0.3022]], "relaxed_in": "r²SCAN", "starting_structure": "a calculated one from the Alexandria database"}, "values": {"r²SCAN_gap_without_the_coupling_eV": 2.9, "r²SCAN_gap_with_the_coupling_eV": 2.9, "valence_top_at": "near k = (0.42, 0, 0)", "conduction_bottom_at": "Γ", "valence_spin_splitting_meV": 11, "valence_spin_splitting_coefficient_α_eV_Å": "under 0.05", "conduction_spin_splitting_meV": 0, "conduction_spin_splitting_coefficient_α_eV_Å": "under 0.05"}, "ground_state": {"method": "r²SCAN", "program": "dft", "energy_above_hull_meV_per_atom": 71, "magnetic_order": "none"}, "notes_on_the_results": {"notes": ["Without the coupling, neither edge is a threefold level that lies clear of the other bands, so no split-off energy is given.", "Spins at the valence edge: the band's two branches lie 11 meV apart. The edge lies 0.118 Å⁻¹ from M, where time reversal makes them meet, and 1.8 meV higher than the band there. Near M they have no splitting that is linear in k, or one with a coefficient under 0.05 eV Å. The fit gives about 0.046, which is too small to be resolved here.", "Spins at the conduction edge: the band's two branches lie within 1 meV of each other. Near Γ they have no splitting that is linear in k, or one with a coefficient under 0.05 eV Å. The fit gives about 0.014, which is too small to be resolved here."]}, "run_times": {"this_property": ["r²SCAN+SOC single point with band energies (9 atoms, 81 k-points, with a search for the band edges over many further k-points): 13 s on 16 vCPUs (AMD EPYC)."]}}